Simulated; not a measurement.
{"formula": "La2Pt4Zn3Sn", "space_group": "P-4m2", "property": "plasma frequency and Fermi velocity", "method": {"name": "r²SCAN", "program": "The DFT code and BoltzTraP2 26.3.1", "known_error": "In our tests on 28 metals, its plasma frequencies missed the measured ones by 13% in the median and were mostly too high, most of all in the magnets Fe and FeSn, at 1.7 and 2.6 times the measured."}, "notes": ["BoltzTraP2 interpolated the bands from 660 irreducible k-points. The sums over the Fermi surface are at 300 K, without spin–orbit coupling. The plasma frequency is Drude's, unscreened. All electrons are taken to have one mean free path λ, which isn't calculated. Correlations that make electrons heavier are left out."], "structure": {"cell": {"a": 4.361, "c": 10.561}, "sites": [["La", "2g", 0, 0.5, 0.2372], ["Pt", "1a", 0, 0, 0], ["Pt", "1b", 0.5, 0.5, 0], ["Pt", "2g", 0, 0.5, 0.642], ["Zn", "1c", 0.5, 0.5, 0.5], ["Zn", "2g", 0, 0.5, 0.8765], ["Sn", "1d", 0, 0, 0.5]], "relaxed_in": "r²SCAN", "starting_structure": "a calculated one from the Alexandria database"}, "values": {"plasma_frequency_eV": 3.48, "rms_fermi_velocity_1e5_m_per_s": 4.06, "resistivity_times_mean_free_path_1e-16_ohm_m2": 18.0, "lowest_plasma_frequency_eV": 2.43, "highest_plasma_frequency_eV": 3.9, "resistivity_times_mean_free_path_along_best_axis_1e-16_ohm_m2": 14.0, "resistivity_times_mean_free_path_along_worst_axis_1e-16_ohm_m2": 42.5}, "ground_state": {"method": "r²SCAN", "program": "dft", "energy_above_hull_meV_per_atom": 46, "magnetic_order": "none"}, "notes_on_the_results": {"notes": ["The plasma frequency is 3.90 eV in the ab plane and 2.43 along c, with a root mean square of 3.48. On their own k-mesh, these sums have 0.56 states per eV and atom at the Fermi level.", "The resistivity times λ is 14.0 × 10⁻¹⁶ Ω m² in the ab plane and 42.5 along c, with a harmonic mean of 18.0."]}, "run_times": {"this_property": ["r²SCAN single point with band energies (10 atoms, 256 k-points, bands at 50 k-points): 30 s on 4 vCPUs (AMD EPYC).", "r²SCAN single point with band energies, 6 runs (10 atoms, 256 k-points): from 12 s (bands at 115 k-points) to 37 s (bands at 320 k-points) on 16 vCPUs (AMD EPYC), summing to 2.8 min.", "BoltzTraP2, band interpolation and Boltzmann transport, 4 runs (10 atoms, 10 bands): from 6 s (50 irreducible k-points) to 11 s (660 irreducible k-points) on 4 vCPUs (AMD EPYC), summing to 31 s.", "Together these used 48 vCPU-minutes."]}}